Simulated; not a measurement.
{"formula": "ScNiSn3", "space_group": "Cmmm", "property": "Bader charges", "method": {"name": "r²SCAN, with Bader's analysis of the density", "program": "our DFT code", "known_error": "In our tests on over 100 crystals, our DFT code's and VASP's mean charges of an element differed by 0.01 e in the median, and by about 0.3 e at most, in perchlorates, where our DFT code's match a calculation with all the electrons."}, "notes": ["Sites are numbered by element in the order of the structure's list, and are given only where an element's atoms differ by 0.05 e or more.", "A Bader charge is not an oxidation state: in a salt it's usually smaller, and in an alloy it also counts how the atoms share the space.", "Our own script averages the atoms' charges, and gives any maximum of the density on a bond between two like atoms of a non-metal or metalloid to those atoms.", "Electrons between the atoms, as in an electride, count as an atom's unless the density has a maximum there.", "The values leave out spin–orbit coupling.", "The remaining notes are on the crystal's structure and ground state.", "r²SCAN puts grey tin, the reference for Sn, about 0.1 eV per atom too far below white tin, the metal (against the real difference in Mehl et al., arXiv:2010.07168). So a metal's formation energy can be about 0.1 eV too high for each Sn atom, as our fit to measured intermetallics also finds, with a wide scatter. That changes its energy above the hull only where elemental Sn is a competing phase."], "values": {"mean_charges_e": {"Sc": 1.51, "Ni": -0.71, "Sn": -0.27}, "charges_of_unlike_sites_e": {"Sn1": 0.0, "Sn2": -0.06, "Sn3": -0.74}, "mean_basin_volumes_Å3": {"Sc": 14.2, "Ni": 16.5, "Sn": 26.7}}, "structure": {"cell": {"a": 4.405, "b": 23.422, "c": 4.303}, "sites": [["Sc", "4i", 0, 0.1668, 0], ["Ni", "4j", 0, 0.3873, 0.5], ["Sn", "4i", 0, 0.4391, 0], ["Sn", "4j", 0, 0.0618, 0.5], ["Sn", "4j", 0, 0.2856, 0.5]], "relaxed_in": "r²SCAN", "starting_structure": "a guess, made by putting other elements into another crystal's structure, and relaxing or resizing it with learned potentials"}, "ground_state": {"method": "r²SCAN", "program": "our DFT code", "energy_above_hull_meV_per_atom": 115, "magnetic_order": "none"}, "run_times": {"this_property": ["Our DFT code, r²SCAN single point with Bader charges (10 atoms, 480 k-points): 59 s on 4 vCPUs (Intel Xeon)."]}}